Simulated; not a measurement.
{"formula": "Ba4MnPu3O12", "space_group": "Fmm2", "property": "relaxed structure and formation energy", "method": {"name": "r²SCAN", "program": "dft", "known_error": "On compounds of Pa to Cm in our tests, with or without rVV10, it missed over 50 measured formation enthalpies by 0.07 to 0.08 eV per atom and 147 volumes by 2.2% on average."}, "notes": ["A learned potential took the relaxation's first steps, and DFT finished it. No distortion of lower symmetry was looked for, except any that an order of spins or orbitals brings, so the crystal may be unstable against one.", "The values with spin–orbit coupling rest on a further run, with no atom moved and the spins started along c. All the others leave it out. With Pa to Cm we haven't tested the coupling's effect on the formation energy against measurement, and it can differ much between functionals and between programs.", "The hull is built from a list of measured and predicted phases of these elements, in the same method. Most of those were relaxed by a learned potential and then loosely by DFT, which in a few left the potential's cell as it was.", "In our tests the cohesive energies of 22 transition metals missed by 0.4 eV per atom on average, and a compound carries its elements' errors in proportion.", "In our tests the cohesive energies of Th to Cm missed by up to 1 eV per atom.", "The density takes Pu's mass number as 244.", "A label such as Ba1 counts that element's sites, in the structure's order.", "Our list of phases has no other structure of this formula, so none was compared.", "A partly filled 5f shell has several states in r²SCAN, and a calculation can end in one that is up to 0.1 eV per atom above the lowest, with another gap and another ranking of the magnetic orders. An order of the 5f electrons can distort a crystal far more here than it really does: in our tests it strained a cubic one by 3.5%.", "The moments on plutonium are the spins alone, without the orbital moment, which opposes the spin and is usually as large or larger. The real moments on plutonium, and their order, may be quite different, or they may vanish.", "Plutonium has no stable isotope, so this crystal is radioactive.", "Whether the band gap is direct is left open, since the calculated cell, of 40 atoms, is nearly 8 copies of a smaller one, whose bands it folds together. r²SCAN puts the filled 5f levels of plutonium too high and the empty ones too low, so the real gap may be much wider than r²SCAN's, as it was by 1.5 to 2 eV in our tests of three dioxides.", "With spin–orbit coupling a gap in r²SCAN is usually too narrow, so it needn't be nearer the real one than the gap without.", "r²SCAN can choose the wrong magnetic order, or give one to a crystal that really has none."], "caution": "Some of these results are doubtful; see the notes after them.", "structure": {"cell": {"a": 8.695, "b": 12.062, "c": 12.119}, "sites": [["Ba", "8b", 0.25, 0.25, 0], ["Ba", "8d", 0.2462, 0, 0.2483], ["Mn", "4a", 0, 0, 1], ["Pu", "4a", 0, 0, 0.5001], ["Pu", "8c", 0, 0.2492, 0.7504], ["O", "8b", 0.25, 0.25, 0.2494], ["O", "8c", 0, 0.1154, 0.1185], ["O", "8c", 0, 0.1174, 0.8851], ["O", "8c", 0, 0.1248, 0.3746], ["O", "8c", 0, 0.1258, 0.6241], ["O", "8d", 0.2362, 0, 0.5005]], "relaxed_in": "r²SCAN", "before_relaxation": {"source": "a calculated one from the Alexandria database", "space_group": "Im-3m", "cell": {"a": 8.68}, "sites": [["Ba", "8c", 0.25, 0.25, 0.25], ["Mn", "2a", 0, 0, 0], ["Pu", "6b", 0, 0.5, 0.5], ["O", "12d", 0.25, 0, 0.5], ["O", "12e", 0.2566, 0, 0]]}}, "values": {"formation_energy_eV_per_atom": -3.091, "energy_above_hull_meV_per_atom": 75, "cohesive_energy_eV_per_atom": 5.85, "band_gap_eV": 0.7, "density_g_per_cm3": 7.99, "volume_Å3_per_atom": 15.89, "magnetic_order": "antiferromagnetic", "kind_of_order_is_decided_in_this_method": false, "net_moment_μB_per_formula_unit": 0.0, "formation_energy_with_spin_orbit_eV_per_atom": -3.131, "band_gap_with_spin_orbit_eV": 0.58, "dimensions_of_bonding": 3, "is_polar": false, "nearest_neighbours_Å": {"Mn–O": 1.99, "Pu–O": 2.05, "Ba–O": 3.0}, "neighbours": {"Ba1 and Ba2": "12 O at 3.00 to 3.10 Å [BaO₁₂ cuboctahedron]", "Mn": "6 O (2 at 1.99, 2 at 2.00 and 2 at 2.29 Å) [MnO₆ octahedron, uneven bonds]", "Pu1": "6 O (2 at 2.05 and 4 at 2.14 Å) [PuO₆ octahedron]", "Pu2": "6 O at 2.14 to 2.29 Å [PuO₆ octahedron]", "O1, O4 and O5": "2 Pu at 2.14 to 2.17 Å (179° apart) and 4 Ba at 3.02 to 3.07 Å", "O2 and O3": "1 Mn at 1.99 to 2.00 Å, 1 Pu at 2.28 to 2.29 Å and 4 Ba at 3.00 to 3.10 Å", "O6": "1 Pu at 2.05 Å, 1 Mn at 2.29 Å and 4 Ba (1 at 3.01, 2 at 3.02 and 1 at 3.06 Å)"}, "shortest_distances_of_other_pairs_Å": {"Ba–Mn": 3.69, "Ba–Pu": 3.71}, "lowest_mixture_of_other_formulas": [{"formula": "BaPuO3", "space_group": "Pnma", "share_of_atoms": 0.667, "formation_energy_eV_per_atom": -3.34, "structure_is_from": "the Materials Project"}, {"formula": "Ba4Mn3PuO12", "space_group": "R-3m", "share_of_atoms": 0.333, "formation_energy_eV_per_atom": -2.818, "structure_is_by_analogy": true}], "energy_above_that_mixture_meV_per_atom": 75}, "notes_on_the_results": {"notes": ["The crystal's structure is within 0.1 Å of space group I4/mmm.", "The crystal's relaxation began in space group Im-3m with 20 atoms in the primitive cell, and didn't keep that symmetry.", "Through its 12 O, each Ba shares faces with 6 Ba, 2 Mn and 6 Pu, and corners with 12 Ba. Through its 6 O, Mn shares faces with 8 Ba, and corners with 6 Pu. Through its 6 O, each Pu shares faces with 8 Ba, and corners with 2 Mn and 4 Pu (Pu–O–Pu 179°).", "The formation energy is relative to bcc Ba, antiferromagnetic δ-Mn (lower in r²SCAN than its usual form), distorted δ-Pu (not its usual form, antiferromagnetic in r²SCAN, unlike the real metal) and O₂ molecules.", "The magnetic order is undecided, since the states that were compared may fill their orbitals differently.", "Spin–orbit coupling changes the gap by at most a third, and on average narrows the direct gaps by under a third of the least one, so the bands are taken not to be inverted by it. Its band edges weren't searched for again with spin–orbit coupling, so its gap with that may be too wide."]}, "run_times": {"relaxation_and_ground_state": ["The learned potential PET-OMat, first guess at the structure, which DFT may not use (20 atoms): 5 s on 4 vCPUs (AMD EPYC).", "r²SCAN single point, 14 runs (20 atoms, spin-polarised): from 18 s (3×3×3 k-mesh) to 3.4 min (32 k-points, light settings) on 4 vCPUs (Intel Xeon), summing to 15 min.", "r²SCAN single point, 11 runs (spin-polarised): from 13 s (20 atoms, 7×7×7 k-mesh) to 2.5 min (40 atoms, 75 k-points) on 16 vCPUs, summing to 9.7 min.", "r²SCAN relaxation, 5 runs (spin-polarised): from 50 s (20 atoms, 5×5×5 k-mesh, 5 steps) to 19 min (40 atoms, 75 k-points, 15 steps) on 16 vCPUs, summing to 36 min.", "r²SCAN single point with band energies, 3 runs (40 atoms, spin-polarised): from 5.2 min (18 k-points, bands at 12 k-points) to 21 min (75 k-points, bands at 53 k-points) on 16 vCPUs, summing to 38 min.", "r²SCAN+SOC single point with band energies (40 atoms, 18 k-points, bands at 12 k-points): 21 min on 16 vCPUs (Intel Xeon).", "Together these used 29 vCPU-hours."]}}